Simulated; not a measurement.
{"material": "amorphous Si₅₉B₃₂Al₉ oxynitride with 6% N", "family": "silicate glasses and oxynitrides", "design": {"base": "Si", "second": "B", "second_percent": 32, "third": "Al", "third_percent": 9, "fourth": null, "fourth_percent": 0, "nitrogen": 6}, "nominal_atomic_percent": {"Al": 3.28, "B": 11.67, "N": 3.81, "O": 59.73, "Si": 21.51}, "method": "One cell of this glass, which learned potentials quenched from the melt and DFT then relaxed. One cell's values scatter about the glass's. Springs kept the hot anions from pairing. So fast a quench leaves more disorder than a real glass has, and the composition may really crystallise or unmix. VASP then calculated the cells in r²SCAN+rVV10 at one k-point, without spin. A cell counts as relaxed if no force is over 0.15 eV/Å. A learned potential proposes how the ions follow a strain or a field, and directions in which it slides are pinned. That can leave one cell's modulus a fifth too high. The moduli are Voigt's averages, an upper bound. Neighbours are counted within 1.32 times the cation's usual distance to its three nearest anions, and their means are over the cations. The mean bond length averages each kind of bond's median. The formation energy is from the elements' crystals and molecules, whose runs had their own cutoff and k-meshes, with no correction. The electrons' responses are plain r²SCAN's. The spectrum is of independent electrons on a finer mesh, with the empty bands raised by HSE06's shift. Tauc's line is fitted where α is 30,000 to 200,000 per cm, and no gap is given where it ends well below the cells' lowest transitions. The index is at 633 nm, from ε∞ in a finite field, with that spectrum's dispersion.", "check_against_measurements": {"summary": "Against measurements on dense films and bulk glasses of oxides and oxynitrides, this method's mean error, and its root-mean-square error in a change, were: density 1% low and 5% (45 cases); Young's modulus 18% low and 21% (29 cases); index 1% high and 3% (34 cases); dielectric constant κ 3% low and 37% (76 cases); Tauc gap 13% low and 23% (31 cases, and 1 with no value). Over amorphous materials of all sorts, they were 1% high and 2% for 50 bond lengths, and 1% high and 13% for 53 coordination numbers. No formation energy or thermal conductivity was compared.", "properties": {"density": {"bar": "met", "least_change_taken_as_resolved": "12%"}, "Young's modulus": {"bar": "missed, with an error in a change of 21% (23% among films), against a bar of 11% and 64% for predicting no change", "least_change_taken_as_resolved": "26%"}, "refractive index": {"bar": "missed, with an error in a change of 4.1% among films, against a bar of 3.5% and 19% for predicting no change", "least_change_taken_as_resolved": "7%"}, "dielectric constant κ": {"bar": "missed, with an error in a change of 37% (45% among films), against a bar of 15% and 90% for predicting no change", "least_change_taken_as_resolved": "57%"}, "Tauc gap": {"bar": "missed, with an error in a change of 23%, against a bar of 9% and 39% for predicting no change", "least_change_taken_as_resolved": "26%"}, "mean bond length": {"bar": "missed, with an error in a change of 2.7% among films, against a bar of 2% and 22% for predicting no change", "least_change_taken_as_resolved": "4%"}, "mean coordination number": {"bar": "missed, with an error in a change of 13% (15% among films), against a bar of 10% and 69% for predicting no change", "least_change_taken_as_resolved": "17%"}}}, "caution": "Some of these results are doubtful; see the notes after them.", "atoms_in_the_cell": {"Al": 4, "B": 12, "N": 4, "O": 60, "Si": 21}, "density_g_per_cm3": 2.098, "youngs_modulus_gpa": 58.264, "mean_coordination": 3.622, "mean_bond_length_angstrom": 1.582, "formation_energy_ev_per_atom": -2.677, "bulk_modulus_gpa": 41.352, "shear_modulus_gpa": 23.026, "failures": [], "structure_from_the_learned_potential": {"cubic_cell_side_angstrom": 11.359, "positions_angstrom": {"Al": [[2.457, 8.03, 10.878], [9.694, 2.071, 7.236], [10.816, 0.233, 8.659], [2.529, 7.536, 3.466]], "B": [[4.169, 3.279, 11.356], [2.27, 5.13, 7.81], [2.464, 4.604, 4.001], [10.527, 5.002, 5.316], [0.952, 7.086, 1.464], [11.214, 9.435, 6.89], [5.187, 9.752, 4.882], [9.926, 6.269, 2.123], [9.219, 4.127, 0.085], [5.519, 5.044, 3.152], [5.345, 0.047, 2.836], [6.875, 2.091, 2.815]], "N": [[11.035, 9.893, 8.204], [2.32, 3.465, 4.583], [11.157, 6.417, 1.953], [10.242, 7.846, 9.87]], "O": [[1.487, 4.078, 8.203], [2.586, 5.762, 3.512], [3.67, 1.241, 5.352], [4.607, 0.102, 10.411], [10.251, 3.148, 8.492], [1.647, 8.244, 9.335], [4.325, 0.579, 7.834], [4.094, 7.161, 10.213], [5.672, 9.2, 11.157], [5.819, 5.242, 9.497], [3.737, 4.531, 10.934], [8.606, 6.263, 2.141], [7.511, 2.957, 3.678], [1.869, 7.915, 5.043], [9.527, 4.577, 4.493], [11.101, 6.237, 5.181], [2.92, 1.393, 2.866], [9.904, 5.21, 10.948], [8.369, 5.973, 9.043], [11.23, 1.06, 7.084], [5.905, 8.575, 4.834], [0.857, 2.652, 1.793], [4.558, 9.438, 8.786], [2.121, 11.042, 6.743], [1.115, 1.025, 4.71], [3.188, 9.467, 0.151], [10.416, 0.832, 1.233], [10.996, 9.878, 0.104], [1.522, 8.074, 2.205], [8.774, 10.293, 10.142], [10.057, 2.275, 3.396], [6.693, 8.003, 2.305], [6.028, 1.137, 3.3], [4.556, 10.135, 6.019], [6.649, 11.022, 8.691], [6.484, 7.688, 9.153], [0.062, 0.75, 10.139], [10.907, 5.731, 8.53], [1.501, 6.805, 0.24], [7.1, 6.552, 0.042], [5.453, 2.887, 11.082], [9.078, 0.753, 8.36], [3.48, 5.345, 8.384], [8.743, 8.507, 0.708], [9.804, 3.408, 1.06], [7.237, 2.075, 1.508], [7.948, 3.841, 11.008], [5.18, 4.11, 2.433], [7.545, 1.341, 10.436], [3.239, 2.442, 0.512], [8.873, 2.314, 5.791], [11.276, 10.138, 5.738], [10.947, 4.173, 6.329], [5.891, 6.067, 3.869], [4.155, 7.898, 3.03], [5.02, 10.453, 3.737], [5.005, 11.176, 1.531], [1.837, 6.008, 6.863], [1.604, 0.345, 0.828], [0.146, 8.015, 7.052]], "Si": [[10.627, 2.307, 1.889], [5.22, 8.398, 9.82], [7.97, 0.166, 9.448], [9.85, 6.182, 9.669], [5.64, 7.681, 3.497], [8.976, 3.022, 4.353], [0.112, 0.092, 0.24], [11.251, 4.256, 7.927], [4.53, 10.335, 0.249], [7.001, 6.288, 9.798], [6.997, 2.548, 0.006], [4.251, 5.5, 9.774], [0.165, 8.407, 8.854], [0.763, 0.172, 6.0], [5.035, 11.009, 8.924], [0.968, 6.991, 5.94], [2.519, 1.855, 4.37], [9.654, 9.137, 10.9], [7.744, 7.373, 1.279], [2.17, 1.731, 1.476], [3.676, 0.074, 6.444]]}}, "structure_relaxed_by_dft": {"cubic_cell_side_angstrom": 11.342, "positions_angstrom": {"Al": [[2.343, 7.968, 11.138], [9.67, 2.096, 7.239], [10.779, 0.241, 8.657], [2.539, 7.399, 3.207]], "B": [[4.14, 3.27, 11.34], [2.292, 5.229, 7.761], [2.499, 4.564, 3.951], [10.477, 5.028, 5.322], [1.001, 6.612, 1.139], [11.264, 9.436, 6.876], [5.194, 9.689, 4.884], [10.095, 6.167, 2.114], [9.193, 4.134, 0.04], [5.456, 4.953, 3.127], [5.345, 0.097, 2.874], [6.804, 2.181, 2.834]], "N": [[11.044, 9.891, 8.182], [2.299, 3.509, 4.666], [0.012, 6.072, 1.984], [10.231, 7.868, 9.847]], "O": [[1.507, 4.166, 8.139], [2.71, 5.651, 3.328], [3.665, 1.262, 5.359], [4.585, 0.134, 10.435], [10.273, 3.164, 8.485], [1.655, 8.375, 9.523], [4.33, 0.565, 7.831], [4.059, 7.171, 10.378], [5.638, 9.244, 11.255], [5.767, 5.281, 9.556], [3.697, 4.525, 10.95], [8.791, 6.306, 2.166], [7.452, 3.048, 3.697], [1.763, 7.828, 4.72], [9.471, 4.613, 4.5], [11.026, 6.274, 5.213], [2.91, 1.453, 2.895], [9.87, 5.236, 10.908], [8.319, 6.018, 9.043], [11.186, 1.067, 7.081], [5.815, 8.45, 4.877], [0.836, 2.662, 1.815], [4.524, 9.425, 8.851], [2.11, 11.06, 6.746], [1.102, 1.069, 4.717], [3.153, 9.484, 0.212], [10.384, 0.842, 1.236], [10.995, 9.866, 0.137], [1.804, 7.703, 1.641], [8.788, 10.302, 10.137], [9.988, 2.319, 3.375], [6.772, 7.921, 2.391], [5.962, 1.23, 3.331], [4.495, 10.11, 5.971], [6.626, 11.003, 8.711], [6.439, 7.728, 9.287], [0.067, 0.748, 10.132], [10.855, 5.766, 8.459], [1.367, 6.414, 11.197], [7.154, 6.508, 0.125], [5.426, 2.885, 11.058], [9.049, 0.782, 8.365], [3.439, 5.503, 8.428], [8.76, 8.515, 0.733], [9.784, 3.408, 1.01], [7.202, 2.138, 1.535], [7.918, 3.841, 10.958], [5.144, 3.993, 2.429], [7.53, 1.328, 10.47], [3.216, 2.425, 0.513], [8.846, 2.335, 5.789], [11.279, 10.14, 5.714], [10.927, 4.175, 6.3], [5.795, 5.99, 3.837], [4.166, 7.899, 2.935], [5.239, 10.403, 3.739], [4.897, 11.244, 1.598], [1.929, 6.051, 6.723], [1.592, 0.349, 0.879], [0.332, 8.057, 7.025]], "Si": [[10.584, 2.325, 1.877], [5.147, 8.412, 9.944], [7.951, 0.177, 9.454], [9.825, 6.213, 9.625], [5.619, 7.619, 3.49], [8.925, 3.059, 4.357], [0.113, 0.101, 0.255], [11.248, 4.287, 7.897], [4.47, 10.373, 0.317], [6.97, 6.304, 9.852], [6.965, 2.557, 0.015], [4.196, 5.556, 9.837], [0.226, 8.448, 8.9], [0.753, 0.202, 5.998], [5.01, 10.991, 8.957], [0.993, 7.012, 5.839], [2.508, 1.903, 4.401], [9.653, 9.138, 10.892], [7.821, 7.349, 1.331], [2.156, 1.747, 1.5], [3.669, 0.082, 6.443]]}}, "notes_on_the_results": {"known_limit": "Over the 6 cells of amorphous Si₅₉B₃₂Al₉ oxynitride with 6% N, 7 of the 69 B atoms have only two neighbours. The learned potential's fast quench often leaves such atoms, so boron's coordination here, and the properties that depend on it, needn't be a real glass's."}, "run_times": ["melt and quench on the learned potential PET-MAD-S 1.6 (with VASP's single points, to correct its pressure), 6 runs (96 to 101 atoms): 6,522 to 7,280 s each on 4 vCPUs (AMD EPYC).", "r²SCAN+rVV10 relaxation in VASP, 6 runs (96 to 101 atoms): 313 to 980 s each on 16 vCPUs (AMD EPYC, Intel Xeon).", "r²SCAN response to a field in VASP, 4 runs (96 to 101 atoms): 774 to 1,510 s each on 16 vCPUs (AMD EPYC, Intel Xeon).", "r²SCAN response to a field in VASP (again, by damped steps, as the Born charges had missed their sum rule), 2 runs (96 to 99 atoms): 952 to 3,170 s each on 16 vCPUs (AMD EPYC, Intel Xeon).", "r²SCAN+rVV10 force constants in VASP, 4 runs (96 to 101 atoms): 560 to 815 s each on 16 vCPUs (AMD EPYC).", "r²SCAN+rVV10 elastic constants in VASP, 6 runs (96 to 101 atoms): 659 to 954 s each on 16 vCPUs (AMD EPYC, Intel Xeon).", "HSE06 levels in VASP, 4 runs (96 to 101 atoms): 88 to 430 s each on 16 vCPUs (AMD EPYC, Intel Xeon).", "r²SCAN optical spectrum in VASP, 4 runs (96 to 101 atoms): 338 to 856 s each on 16 vCPUs (AMD EPYC, Intel Xeon)."]}